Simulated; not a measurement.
{"formula": "BaTiSeS2", "space_group": "C222_1", "property": "surface energy and work function", "of": {"face": "(0 2 1)", "terminations": ["S, with Ti at 0.37 Å beneath it as cut", "S, with BaSe at 1.26 Å beneath it as cut"]}, "method": {"name": "r²SCAN on a slab", "program": "dft", "known_error": "In our r²SCAN tests, work functions were 0.2 eV too low on average and up to 0.7 (37 faces of 16 crystals), and five elements' mean surface energies within 21% of measurement; compounds' are untested."}, "notes": ["The surface stress is rough: in our test on one face of a metal, it went from 0.8 to 1.9 N/m with the mesh and the thickness.", "The cut parts a slightly buckled plane of atoms, and a face that ends in the whole plane can have very different values.", "The slab's two sides differ, so its energy and stress are their means, and any pair of numbers is in the order of the terminations.", "The slab is bare and stoichiometric. A learned potential (PET-OMat) chose its cut and starting positions, from which r²SCAN relaxed it, with its middle held. A reconstruction may have been missed, and no other thickness was tried."], "caution": "Some of these results are doubtful; see the notes after them.", "values": {"mean_surface_energy_J_per_m2": 0.42, "work_function_eV": null, "mean_tensile_surface_stress_averaged_over_directions_N_per_m": 0.8, "outer_atoms_move_out_from_slab_middle_A": [{"S": 0.36}, {"S": -0.25}]}, "structure": {"cell": {"a": 6.882, "b": 12.017, "c": 5.902}, "sites": [["Ba", "4b", 0, 0.1681, 0.25], ["Ti", "4a", 0.5408, 0, 0], ["Se", "4b", 0, 0.6745, 0.25], ["S", "8c", 0.2469, 0.4243, 0.261]], "relaxed_in": "r²SCAN", "starting_structure": "a calculated one, made by putting other elements into a structure from the Materials Project or the Crystallography Open Database and relaxing it with the learned potential PET-OMat", "slab": {"atoms": 30, "thickness_A": 12.6, "surface_cell": {"a": 6.88, "b": 9.1, "gamma": 67.8}}}, "ground_state": {"method": "r²SCAN", "program": "dft", "energy_above_hull_meV_per_atom": 9, "magnetic_order": "none"}, "notes_on_the_results": {"notes": ["The crystal has next to no gap, but the slab has one of 0.58 eV, and its Fermi level is taken at the middle of that. So its levels are unreliable, and aren't given as values.", "Relaxing moves S atoms by up to 2.0 Å, so the values are of a face that has rearranged, and may no longer end as it was cut.", "The cut breaks 13.8 Ba–S (3.41 to 3.66 Å), 3.5 Ba–Se (3.51 Å), 3.5 Ti–S (2.28 Å), 1.7 Ti–Se (2.58 Å) and 1.7 Ti–Ti (3.00 Å) bonds per nm², for the two new faces together.", "Another cut of this face gives 0.39 J/m², as the mean of its two sides.", "The remaining notes are on the crystal's structure and ground state.", "The ground state's bands, in r²SCAN, touch or overlap only slightly, and that functional can close a real gap."]}, "run_times": {"this_property": ["The learned potential PET-OMat, first guess at the structure, which DFT may not use (10 atoms): 9 s on 4 vCPUs (AMD EPYC).", "The learned potential PET-OMat, screening and relaxations of candidate slabs, 4 runs (at most 112 atoms): from 64 s (1 face) to 4.2 min (12 faces) on 16 vCPUs (AMD EPYC), summing to 8.2 min.", "r²SCAN relaxation in a fixed cell, 4 runs (cell with vacuum): from 70 s (30 atoms, 28 k-points, 6 steps) to 2.3 min (40 atoms, 18 k-points, 8 steps) on 16 vCPUs (AMD EPYC), summing to 6.7 min.", "r²SCAN single point, 7 runs: from 28 s (10 atoms, 950 k-points) to 81 s (30 atoms, 48 k-points, cell with vacuum) on 16 vCPUs (AMD EPYC), summing to 6.6 min.", "r²SCAN single point with band energies, 4 runs (cell with vacuum): from 82 s (30 atoms, 50 k-points, bands at 18 k-points) to 2.3 min (40 atoms, 32 k-points, bands at 17 k-points) on 16 vCPUs (AMD EPYC), summing to 7.3 min.", "Together these used 7.7 vCPU-hours.", "These runs were for 4 cuts of its faces together."]}}